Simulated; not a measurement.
{"formula": "Cs3Mn2InBr9", "space_group": "P-3m1", "property": "band gap", "method": {"name": "HSE06, without phonons or spin–orbit coupling", "program": "dft", "known_error": "In our tests HSE06 left no gap in two magnets that are measured to have one of about 1 eV or more."}, "notes": ["The calculation keeps the crystal's symmetry, so it could miss a gap that needs orbitals or charges to order, or atoms to pair.", "The remaining notes are on the crystal's structure and ground state.", "r²SCAN+U+rVV10 can choose the wrong magnetic order, or give one to a crystal that really has none."], "caution": "The crystal's structure or ground state is in some doubt; see the notes after the results.", "values": {"band_gap_eV": 0.0, "sizes_of_the_largest_moments_within_atomic_spheres_μB": {"Mn": 4.5, "In": 0.21}}, "structure": {"cell": {"a": 7.718, "c": 9.461}, "sites": [["Cs", "1a", 0, 0, 0], ["Cs", "2d", "1/3", "2/3", 0.3329], ["Mn", "2d", "1/3", "2/3", 0.8412], ["In", "1b", 0, 0, 0.5], ["Br", "3e", 0.5, 0, 0], ["Br", "6i", 0.1727, 0.8273, 0.6734]], "relaxed_in": "r²SCAN+U+rVV10 (U = 1.7 eV on Mn)", "starting_structure": "a calculated one from the Alexandria database"}, "ground_state": {"method": "r²SCAN+U+rVV10", "program": "dft", "energy_above_hull_meV_per_atom": 47, "band_gap_eV": 0.0, "magnetic_order": "antiferromagnetic"}, "notes_on_the_results": {"notes": ["The remaining notes are on the crystal's structure and ground state.", "The ground state's Fermi level lies about 0.9 eV above a gap of about 1.0 eV, with 2 electrons between them for every 30 atoms, and about 1.0 eV below a gap of about 1.3 eV, with 2 holes between them for every 30 atoms.", "The crystal comes out as a metal with its U, which suits insulators: a U favours moments, and an order of charges or orbitals that would open a gap can be missed."]}, "run_times": {"this_property": ["HSE06 single point with band energies, 2 runs (30 atoms, 9 k-points, bands at 4 k-points, spin-polarised): 2.1 to 3.2 min each on 32 vCPUs (Intel Xeon).", "PBEsol+U single point, 2 runs (30 atoms, 4 k-points, spin-polarised): 16 to 23 s each on 4 vCPUs (Intel Xeon).", "PBEsol+U search for the lowest filling of the orbitals (30 atoms, 4 k-points, spin-polarised, light settings): 24 s on 4 vCPUs (Intel Xeon).", "Together these used 2.9 vCPU-hours."]}}